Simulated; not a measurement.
{"material": "amorphous SiO₂/largely crystalline HfO₂ with an oxide layer of 50% Mo and 50% Pm", "family": "dipole layers between amorphous silica and largely crystalline hafnia", "design": {"dopant": "Mo", "codopant": "Pm", "share": 50}, "added_cations_1e14_per_cm2": {"Mo": 3.63, "Pm": 3.63}, "method": "Learned potentials made this structure. NEP89 quenched the two films, and PET-MAD relaxed them, and then, with every mass set to 25 u, melted the middle of the stack at 5000 K, held it at 3200 K for 4.5 ps, cooled it to 1400 K in 9 ps and then to 100 K, and relaxed it. r²SCAN in our DFT code at 500 eV (PAW, Γ point, dipole correction) then relaxed it for up to 12 steps, towards 0.12 eV/Å. Atoms tagged 0 stayed where the potentials put them, and those tagged 2 moved as one body. The undoped stacks' and crystalline oxides' values were calculated beforehand in our DFT code, with the same PAW files. A threshold shift is the vacuum step of a blank, which is the same stack with a layer of HfO₂, less this stack's. The learned potential is poor for open 4f shells, so it melted La in place of Pm, and only the DFT relaxation tells the two apart. There Pm is trivalent, with its 4f electrons held in the core, so their levels are left out of the gap.", "check_against_measurements": "This method missed its check: for six elements, differences between mean shifts were 0.32 V off, where 0.25 was allowed and predicting no change gives 0.44. That supports a large change's direction, and not its size. The other quantities are unchecked. No measured shift was compared for Mo. No measured shift was compared for Pm.", "limits": "There is no silicon channel, gate metal or fixed charge, and the layer was put at the interface by hand. The potentials have no explicit long-range electrostatics. PET-MAD's energies favour large dipoles more than r²SCAN's do, so it probably exaggerates differences between layers. The slab's free faces can set its gap. The melt's height is fixed by an assumed volume for each oxide, which the added thickness mostly repeats.", "note": "This is one small glass. Its step scatters from glass to glass by 0.6 to 1.2 V, depending on the layer, so only the mean of many is a prediction. A state's shares are as our DFT code divides it among the atoms, and another division would give other shares.", "caution": "Some of these results are doubtful; see the notes after them.", "zero_of_the_shifts": "The blank only adds HfO₂ to HfO₂, which should shift nothing, yet its vacuum step lies 0.26 ± 0.05 V from that of the stack with no layer, for an unknown cause. So the zero of these shifts is unsure by about that much, and those from the blank were mostly more negative than the measured ones.", "threshold_shift_of_all_cells_V": {"mean": -0.366, "standard_error": 0.074, "cells": 124, "mean_from_the_stack_with_no_layer": -0.095}, "r2SCAN": {"vacuum_step_hafnia_less_silica_eV": -0.226, "slab_gap_eV": 1.642, "highest_filled_state_shares": {"O": 0.95, "Si": 0.0, "Hf": 0.05, "Mo": 0.0, "Pm": 0.0}, "lowest_empty_state_shares": {"O": 0.41, "Si": 0.01, "Hf": 0.0, "Mo": 0.57, "Pm": 0.0}, "threshold_shift_V": -1.196, "largest_force_left_eV_per_angstrom": 0.935, "dopants": {"Mo": {"effective_coordination_number": 4.32, "oxygen_bond_angstrom": 1.804, "share_of_its_oxygens_on_Si": 0.24, "share_of_its_oxygens_on_Hf": 0.35}, "Pm": {"effective_coordination_number": 5.61, "oxygen_bond_angstrom": 2.351, "share_of_its_oxygens_on_Si": 0.26, "share_of_its_oxygens_on_Hf": 0.53}}, "Si_O_Si_bridges": 45, "oxygens_on_one_Si": 6, "O_O_bonds": 0}, "structure_from_the_learned_potentials": {"cell_angstrom": [10.5, 10.5, 30.0], "elements": "O O Si O O O O O O Si Si O Si Si Si O O O Si O O O Si O O O Si Si O O Si O O O Si O Si O O Si O O O O O Si O Si O Si Si O O Si Si Si O O O O O Si O O O O Si Si O O O O Hf Hf O Hf O O Hf O Hf O O Hf Hf O Hf O Hf O O O O O O Hf O O O O O Hf O Hf O O Hf Hf O O Hf O O O O O O O O O Hf O O O O Hf O O Hf Hf Hf O O Hf O Hf Hf O O O O O Hf O Mo Mo O O O O O O O O O Pm Mo O O O Pm O O O O O Pm O Pm Mo", "tags": "10000100011111010100010000011110100100011101110110011100100100010010101011121212111122212122221111112211112121212221212212112212111122222222112211111111111111111111111111", "positions_angstrom": [[5.411, 4.35, 10.133], [2.27, 1.735, 8.333], [4.449, 5.534, 6.135], [8.019, 7.15, 5.142], [8.524, 3.012, 6.367], [10.152, 5.307, 10.349], [5.318, 6.712, 5.394], [0.569, 9.319, 8.583], [6.514, 10.289, 7.633], [2.78, 0.752, 9.497], [2.138, 7.882, 11.74], [5.734, 8.712, 9.65], [9.641, 1.627, 12.144], [0.775, 10.477, 11.834], [6.81, 8.898, 8.45], [5.917, 2.359, 11.742], [5.598, 1.404, 5.77], [8.325, 9.036, 9.078], [6.651, 0.181, 6.035], [6.735, 7.722, 7.34], [9.37, 0.597, 7.786], [0.596, 1.245, 12.861], [8.494, 4.187, 7.48], [1.124, 5.967, 8.258], [9.398, 8.479, 6.833], [2.342, 7.92, 7.111], [1.857, 1.486, 6.745], [9.46, 3.857, 10.114], [3.936, 1.5, 10.313], [4.201, 5.429, 12.393], [6.476, 3.799, 11.242], [7.057, 4.287, 8.18], [2.271, 3.906, 13.194], [2.818, 5.676, 6.041], [5.484, 4.293, 8.525], [2.008, 6.606, 12.739], [4.62, 2.615, 6.268], [8.17, 0.663, 5.598], [8.886, 5.684, 7.063], [5.223, 8.763, 11.208], [1.33, 9.104, 12.446], [5.734, 6.242, 14.491], [1.88, 10.378, 6.513], [3.662, 8.292, 11.363], [10.109, 2.695, 11.016], [1.089, 5.915, 9.875], [4.791, 5.529, 7.73], [2.606, 5.159, 12.254], [5.282, 10.356, 11.756], [1.972, 9.331, 7.746], [1.638, 6.504, 6.792], [7.93, 3.824, 10.599], [9.644, 0.045, 11.458], [5.305, 5.029, 13.465], [9.27, 1.555, 6.463], [6.573, 7.714, 5.72], [1.337, 7.436, 10.394], [0.367, 1.914, 6.186], [4.869, 4.063, 5.535], [3.705, 1.665, 13.054], [4.868, 2.918, 7.869], [9.285, 6.987, 6.181], [3.149, 9.836, 8.738], [6.626, 4.686, 12.6], [9.59, 3.572, 8.508], [6.321, 9.27, 5.248], [4.639, 1.358, 11.759], [9.541, 9.507, 8.089], [1.656, 0.397, 10.584], [3.066, 2.214, 5.948], [2.204, 4.997, 10.668], [0.346, 6.641, 5.79], [5.068, 4.142, 20.73], [8.545, 4.248, 20.762], [1.546, 0.302, 19.31], [3.2, 0.681, 23.32], [6.884, 3.123, 20.736], [8.45, 9.772, 22.842], [4.947, 9.523, 20.642], [6.699, 7.368, 24.855], [10.362, 1.544, 19.571], [2.599, 4.158, 15.78], [10.229, 5.67, 21.176], [6.849, 1.732, 19.126], [10.2, 5.928, 23.332], [3.196, 4.554, 24.805], [8.453, 3.264, 24.428], [6.571, 0.463, 20.966], [4.951, 8.515, 24.426], [8.694, 8.124, 19.097], [1.451, 7.044, 23.039], [4.948, 1.799, 23.035], [4.95, 7.047, 23.037], [3.198, 9.805, 24.788], [10.214, 8.38, 21.085], [8.42, 9.505, 20.678], [3.239, 3.162, 21.099], [4.49, 0.173, 19.006], [10.26, 0.383, 21.214], [0.651, 6.405, 16.149], [10.198, 7.367, 24.854], [3.2, 5.928, 23.332], [3.237, 0.407, 21.262], [1.498, 4.234, 20.73], [1.562, 2.795, 19.234], [10.252, 3.098, 21.004], [6.699, 5.931, 23.329], [3.197, 1.655, 19.69], [10.204, 2.114, 24.848], [8.981, 2.72, 15.674], [8.45, 8.518, 24.426], [6.821, 5.583, 21.159], [8.455, 4.523, 22.849], [1.454, 1.798, 23.03], [1.445, 9.77, 22.841], [6.195, 10.47, 14.759], [6.702, 9.81, 24.798], [3.262, 8.369, 20.946], [4.955, 9.771, 22.842], [10.205, 4.556, 24.806], [1.5, 9.437, 20.765], [3.2, 2.111, 24.855], [6.918, 3.389, 17.362], [1.438, 8.021, 19.203], [4.945, 4.52, 22.849], [4.949, 3.264, 24.43], [8.787, 5.427, 18.981], [6.7, 4.557, 24.8], [3.213, 6.877, 19.454], [8.763, 4.08, 17.415], [10.254, 7.001, 19.62], [2.984, 5.722, 21.161], [8.448, 7.047, 23.037], [10.202, 0.679, 23.322], [6.7, 2.117, 24.851], [1.45, 8.514, 24.426], [6.7, 0.682, 23.323], [3.202, 7.364, 24.858], [10.199, 9.808, 24.797], [8.451, 1.798, 23.035], [8.136, 5.646, 16.097], [4.934, 2.65, 19.274], [1.453, 3.263, 24.428], [1.45, 4.519, 22.846], [1.631, 5.285, 16.947], [10.28, 1.446, 15.722], [8.549, 0.43, 19.299], [8.342, 1.756, 13.026], [4.003, 1.742, 15.733], [0.292, 3.964, 17.153], [3.035, 6.362, 17.383], [8.758, 2.85, 19.014], [4.778, 5.479, 19.318], [6.668, 8.436, 20.768], [1.342, 5.493, 19.002], [7.512, 9.863, 13.084], [7.216, 6.926, 15.335], [4.87, 3.762, 14.365], [4.755, 8.17, 18.867], [9.611, 0.043, 14.997], [6.572, 2.141, 15.371], [1.464, 1.89, 15.116], [6.29, 8.104, 12.172], [6.499, 0.778, 17.353], [6.591, 7.922, 16.626], [8.27, 7.822, 14.324], [4.966, 9.824, 16.917], [10.433, 1.073, 17.394], [6.684, 6.838, 19.089], [3.082, 2.745, 14.608]]}, "structure_after_r2SCAN": {"cell_angstrom": [10.5, 10.5, 30.0], "elements": "O O Si O O O O O O Si Si O Si Si Si O O O Si O O O Si O O O Si Si O O Si O O O Si O Si O O Si O O O O O Si O Si O Si Si O O Si Si Si O O O O O Si O O O O Si Si O O O O Hf Hf O Hf O O Hf O Hf O O Hf Hf O Hf O Hf O O O O O O Hf O O O O O Hf O Hf O O Hf Hf O O Hf O O O O O O O O O Hf O O O O Hf O O Hf Hf Hf O O Hf O Hf Hf O O O O O Hf O Mo Mo O O O O O O O O O Pm Mo O O O Pm O O O O O Pm O Pm Mo", "tags": "10000100011111010100010000011110100100011101110110011100100100010010101011121212111122212122221111112211112121212221212212112212111122222222112211111111111111111111111111", "positions_angstrom": [[5.454, 4.408, 10.13], [2.27, 1.735, 8.333], [4.449, 5.534, 6.135], [8.019, 7.15, 5.142], [8.524, 3.012, 6.367], [10.448, 5.191, 10.417], [5.318, 6.712, 5.394], [0.569, 9.319, 8.583], [6.514, 10.289, 7.633], [2.846, 0.761, 9.488], [2.285, 7.874, 11.768], [5.739, 8.639, 9.616], [9.663, 1.554, 12.12], [0.904, 10.478, 11.877], [6.81, 8.898, 8.45], [6.174, 2.364, 11.496], [5.598, 1.404, 5.77], [8.324, 9.048, 9.08], [6.651, 0.181, 6.035], [6.735, 7.722, 7.34], [9.37, 0.597, 7.786], [0.617, 1.26, 12.909], [8.494, 4.187, 7.48], [1.124, 5.967, 8.258], [9.398, 8.479, 6.833], [2.342, 7.92, 7.111], [1.857, 1.486, 6.745], [9.583, 3.864, 10.105], [4.136, 1.393, 10.191], [4.462, 5.592, 12.592], [6.62, 3.88, 11.146], [7.057, 4.287, 8.18], [2.673, 3.811, 13.066], [2.818, 5.676, 6.041], [5.484, 4.293, 8.525], [2.184, 6.573, 12.73], [4.62, 2.615, 6.268], [8.17, 0.663, 5.598], [8.886, 5.684, 7.063], [5.369, 8.725, 11.207], [1.477, 9.11, 12.47], [6.292, 6.097, 14.576], [1.88, 10.378, 6.513], [3.793, 8.37, 11.427], [10.076, 2.605, 10.979], [1.313, 5.902, 9.889], [4.791, 5.529, 7.73], [2.918, 5.167, 12.268], [5.629, 10.327, 11.634], [1.972, 9.331, 7.746], [1.638, 6.504, 6.792], [8.056, 4.031, 10.503], [9.781, -0.025, 11.466], [5.651, 5.048, 13.504], [9.27, 1.555, 6.463], [6.573, 7.714, 5.72], [1.498, 7.438, 10.401], [0.367, 1.914, 6.186], [4.869, 4.063, 5.535], [4.068, 1.559, 12.901], [4.868, 2.918, 7.869], [9.285, 6.987, 6.181], [3.149, 9.836, 8.738], [6.856, 4.734, 12.492], [9.59, 3.572, 8.508], [6.321, 9.27, 5.248], [4.952, 1.312, 11.58], [9.541, 9.507, 8.089], [1.781, 0.49, 10.659], [3.066, 2.214, 5.948], [2.537, 5.084, 10.639], [0.346, 6.641, 5.79], [5.714, 4.055, 20.457], [9.172, 4.078, 20.46], [2.265, 0.176, 19.014], [3.918, 0.482, 23.056], [7.507, 2.934, 20.547], [9.168, 9.574, 22.577], [5.656, 9.312, 20.443], [7.417, 7.169, 24.59], [11.007, 1.391, 19.24], [3.126, 3.968, 15.615], [10.915, 5.472, 20.905], [7.377, 1.415, 19.12], [10.918, 5.73, 23.067], [3.914, 4.355, 24.541], [9.171, 3.065, 24.164], [7.312, 0.254, 20.866], [5.669, 8.316, 24.161], [9.403, 7.977, 18.863], [2.169, 6.846, 22.775], [5.666, 1.6, 22.77], [5.668, 6.848, 22.772], [3.916, 9.606, 24.524], [10.943, 8.195, 20.85], [9.169, 9.305, 20.454], [3.913, 2.966, 20.845], [5.548, 0.162, 18.881], [10.99, 0.212, 20.905], [1.349, 6.42, 15.963], [10.916, 7.168, 24.59], [3.918, 5.729, 23.067], [3.95, 0.218, 20.962], [2.161, 4.058, 20.463], [2.262, 2.661, 18.943], [10.882, 2.925, 20.628], [7.417, 5.732, 23.064], [3.912, 1.537, 19.43], [10.922, 1.915, 24.584], [9.54, 2.482, 15.395], [9.168, 8.319, 24.162], [7.523, 5.417, 20.874], [9.173, 4.324, 22.584], [2.172, 1.599, 22.765], [2.163, 9.571, 22.577], [6.637, 10.298, 14.689], [7.42, 9.611, 24.533], [3.968, 8.182, 20.694], [5.673, 9.572, 22.578], [10.923, 4.358, 24.541], [2.212, 9.293, 20.483], [3.918, 1.912, 24.59], [7.455, 3.836, 16.55], [2.138, 7.868, 18.954], [5.663, 4.322, 22.585], [5.667, 3.065, 24.165], [9.385, 5.295, 18.711], [7.418, 4.358, 24.535], [3.945, 6.733, 19.174], [9.298, 3.983, 17.099], [10.948, 6.84, 19.372], [3.736, 5.498, 20.856], [9.166, 6.848, 22.773], [10.92, 0.48, 23.057], [7.418, 1.918, 24.586], [2.168, 8.315, 24.162], [7.418, 0.483, 23.058], [3.92, 7.166, 24.593], [10.917, 9.609, 24.532], [9.169, 1.599, 22.77], [9.128, 5.724, 15.733], [5.596, 2.637, 18.965], [2.171, 3.064, 24.163], [2.168, 4.32, 22.582], [2.208, 5.202, 16.748], [10.764, 1.168, 15.416], [9.194, 0.258, 19.1], [8.357, 1.609, 12.991], [4.591, 1.615, 15.561], [0.848, 3.937, 16.864], [3.716, 6.141, 17.16], [9.217, 2.69, 18.651], [5.537, 5.413, 19.047], [7.388, 8.258, 20.536], [1.98, 5.344, 18.765], [7.746, 9.662, 12.979], [7.892, 6.805, 15.183], [5.305, 3.64, 14.2], [5.458, 8.08, 18.606], [10.025, -0.266, 14.835], [7.059, 2.142, 15.133], [2.04, 1.6, 14.912], [6.441, 8.015, 12.12], [7.27, 0.954, 17.095], [7.41, 7.812, 16.549], [8.656, 7.76, 13.994], [5.931, 9.753, 16.748], [10.997, 0.918, 17.11], [7.398, 6.739, 18.891], [3.563, 2.578, 14.497]]}, "notes_on_the_results": {"known_limit": "Where our DFT code holds a lanthanide's 4f shell in the core, it uses pslibrary's PAW files with an added f projector. That projector was set by agreement with VASP, so a repeat in VASP isn't wholly independent. "}, "run_times": ["melt and quench of 2 cells with the learned potential PET-MAD, 64 runs (170 atoms): 2,472 to 7,018 s each on 4 vCPUs (AMD EPYC, Intel Xeon).", "r²SCAN relaxation in our DFT code, 126 runs (170 atoms): 130 to 1,284 s each on 16 vCPUs (AMD EPYC, Intel Xeon).", "HSE06 single point in our DFT code, 4 runs (170 atoms): 498 to 1,972 s each on 16 vCPUs (AMD EPYC, Intel Xeon)."]}